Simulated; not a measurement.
{"formula": "Cr4RhIr", "space_group": "F-43m", "property": "optical response and colour of a metal", "method": {"name": "r²SCAN", "program": "dft", "known_error": "In our tests on 21 metals, its reflectance near 633 nm missed the measured one by 4 percentage points in the median, but by 19 to 28 in copper, TiN and AuAl₂, and in an earlier test by 38 in VN."}, "notes": ["The spectrum is that of independent particles, without local fields or spin–orbit coupling. The free electrons' damping isn't calculated, but taken as 0.1 eV. The transitions between bands are smeared by 0.1 eV, and their lifetimes, which would smooth peaks and dips, are left out.", "A reflectance is a flat surface's at normal incidence, and the colour is that of its mirror reflection in daylight. They and ε are means over polarisations. The film is free-standing and has that mean ε, and the sunlight is AM1.5G. The sphere is far smaller than the wavelength, and a value for a range is a mean over photon energy.", "The lowest plasmon is taken as the first energy at which ε₁ rises through zero with an ε₂ under 2, or under 5 if that zero is sharp. The strongest peak of energy loss can lie far higher. Over 8 eV ε₁ often grazes zero, so the plasmon can be many eV wide, and another zero could have counted. Its energy hasn't been tested against measurement.", "The remaining notes are on the crystal's structure and ground state.", "r²SCAN puts the magnetic metals Cr, Fe and Co too low in energy beside many of their compounds, so one that has been made can seem unstable, most of all where that element is among its competing phases."], "values": {"unscreened_plasma_energy_of_free_electrons_eV": 3.91, "lowest_plasmon_eV": 12.3, "interband_onset_eV": null, "reflectance_percent": {"450 nm": 70, "550 nm": 67, "633 nm": 65, "650 nm": 65}, "permittivity_at_633_nm": {"ε1": 4.4, "ε2": 48}, "interband_ε2": {"0.5 eV": 156, "0.75 eV": 135, "1 eV": 50, "1.25 eV": 37, "1.5 eV": 40, "2 eV": 48, "3 eV": 24, "5 eV": 13}, "colour_CIELAB": {"L*": 85, "a*": 0, "b*": -2, "C*": 2}, "sunlight_absorbed_by_an_opaque_piece_percent": 32, "daylight_through_a_10_nm_film_percent": 8, "absorption_of_a_small_sphere_in_water_um2_per_um3": {"400 to 700 nm": 7.1, "700 to 1350 nm": 3.1}, "mean_interband_ε2_from_800_to_2500_nm": 79}, "structure": {"cell": {"a": 6.629}, "sites": [["Cr", "16e", 0.6271, 0.6271, 0.6271], ["Rh", "4a", 0, 0, 0], ["Ir", "4c", 0.25, 0.25, 0.25]], "relaxed_in": "r²SCAN", "starting_structure": "a calculated one from the Alexandria database"}, "ground_state": {"method": "r²SCAN", "program": "dft", "energy_above_hull_meV_per_atom": 219, "magnetic_order": "none"}, "notes_on_the_results": {"notes": ["The mean ε₁ first rises through zero at 0.37 eV, but with an ε₂ of 175 that is too damped to count as a plasmon. The lowest zero that is sharp, or has little loss, is the plasmon at 12.30 eV.", "Up to 8 eV, the mean ε₂ of the transitions between bands has local peaks of 47 at 2.0 eV and 4.8 at 7.2 eV. It is already over 1 at 0.3 eV, the lowest energy that is looked at, so no onset is given. A clear window, in which it stays under 1 just above the plasmon, is looked for only where the plasmon lies under 5 eV.", "The absorption of a small sphere of it in water has no strong, clear peak between 0.5 and 5 eV, but rises to 37 μm² per μm³ by 5 eV. The sphere's plasmon needs ε₁ near −3.5 and a small ε₂."]}, "run_times": {"this_property": ["r²SCAN single point with independent-particle optics (6 atoms, 9×9×9 k-mesh, 100 bands, k·p interpolation between the k-points): 31 s on 4 vCPUs (AMD EPYC)."]}}